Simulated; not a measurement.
{"formula": "Rb5AsS4F2", "space_group": "Amm2", "property": "spin–orbit splittings at the band edges", "method": {"name": "r²SCAN with spin–orbit coupling", "program": "dft", "known_error": "In our tests on 11 semiconductors with no atom heavier than tellurium, r²SCAN's split-off energies were typically 5% under the measured ones (in Carrier and Wei, arXiv:cond-mat/0403409), while its gaps are usually too narrow, and its spin splittings have had only one test against measurement (Sakano et al., arXiv:1205.3005)."}, "notes": ["The bands, and so the gap, were made self-consistent with spin–orbit coupling, with no atom moved.", "Coordinates of k are in the reciprocal axes of the conventional cell.", "The remaining notes are on the crystal's structure and ground state.", "The gap in r²SCAN+rVV10 is typically 20 to 30% too narrow, by our tests."], "structure": {"cell": {"a": 8.505, "b": 11.821, "c": 7.351}, "sites": [["Rb", "2a", 0, 0, 0], ["Rb", "8f", 0.2268, 0.2034, 0.3913], ["As", "2b", 0.5, 0, 0.8922], ["S", "4c", 0.2914, 0, 0.72], ["S", "4e", 0.5, 0.1457, 0.0713], ["F", "4d", 0, 0.2101, 0.1285]], "relaxed_in": "r²SCAN+rVV10", "starting_structure": "a calculated one from the Alexandria database"}, "values": {"r²SCAN_gap_without_the_coupling_eV": 2.4, "r²SCAN_gap_with_the_coupling_eV": 2.4, "valence_top_at": "zone-boundary point k = (0.5, 1, 0)", "conduction_bottom_at": "zone-boundary point k = (0, 1, 0)", "valence_spin_splitting_meV": 0, "valence_spin_splitting_coefficient_α_eV_Å": "under 0.05", "conduction_spin_splitting_meV": 0, "conduction_spin_splitting_coefficient_α_eV_Å": "under 0.05"}, "ground_state": {"method": "r²SCAN+rVV10", "program": "dft", "energy_above_hull_meV_per_atom": 79, "magnetic_order": "none"}, "notes_on_the_results": {"notes": ["Without the coupling, the valence edge at the zone-boundary point k = (0.5, 1, 0) has three levels within 259 meV. With it, the second pair of levels there lies 237 meV lower than the first, and the third 266 meV lower. The closest fit to one threefold level has a split-off energy of 32 meV. That doesn't count as a value, since unrelated levels can fit so small an energy by chance.", "Without the coupling, the conduction edge isn't a threefold level that lies clear of the other bands, so it gets no split-off energy.", "Spins at the valence edge: the band's two branches lie within 1 meV of each other. Near the zone-boundary point k = (0.5, 1, 0) they have no splitting that is linear in k, or one with a coefficient under 0.05 eV Å.", "Spins at the conduction edge: the band's two branches lie within 1 meV of each other. Near the zone-boundary point k = (0, 1, 0) they have no splitting that is linear in k, or one with a coefficient under 0.05 eV Å. The fit gives about 0.006, which is too small to be resolved here."]}, "run_times": {"this_property": ["r²SCAN single point, 2 runs (12 atoms): 18 s (36 k-points) and 40 s (128 k-points) on 4 vCPUs (Intel Xeon).", "r²SCAN single point with band energies, 2 runs (12 atoms, 36 k-points): 18 s (bands at 8 k-points) and 41 s (bands at 44 k-points) on 4 vCPUs (Intel Xeon).", "r²SCAN+SOC single point with band energies (12 atoms, 36 k-points, with a search for the band edges over many further k-points): 69 s on 16 vCPUs (Intel Xeon).", "Together these used 26 vCPU-minutes."]}}